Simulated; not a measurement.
{"formula": "PbHfO3", "space_group": "Pm-3m", "property": "elastic stiffness", "method": {"name": "r²SCAN, from the stresses under strains of about 1% with the atoms relaxed, at 0 K", "program": "dft", "known_error": "In our tests of r²SCAN on semiconductors and insulators without moments, the bulk modulus was typically 6% from the measured one (167 crystals), and the shear modulus 4%, mostly too high (57)."}, "notes": ["The constants are the independent ones, in Voigt's notation.", "The first three moduli are a polycrystal's, as Hill's means of Reuss's and Voigt's bounds, and they give the sound speeds and the Debye temperature. The hydrostatic bulk modulus is a single crystal's, in the limit of zero pressure. The minimum conductivity is Cahill's estimate of what vibrations alone would carry in the same solid fully disordered, at high temperature, and isn't the crystal's.", "An elastically stable crystal can still have unstable vibrations.", "The values leave out spin–orbit coupling.", "The remaining notes are on the crystal's structure and ground state.", "A real form can lie above another if it is made at high pressure or temperature. DFT can also misrank two forms, as r²SCAN puts rutile above anatase, and hcp Co above bcc.", "The gap in r²SCAN is typically 20 to 30% too narrow, by our tests.", "With spin–orbit coupling a gap in r²SCAN is usually too narrow, so it needn't be nearer the real one than the gap without."], "caution": "The crystal's structure or ground state is in some doubt; see the notes after the results.", "structure": {"cell": {"a": 4.132}, "sites": [["Pb", "1a", 0, 0, 0], ["Hf", "1b", 0.5, 0.5, 0.5], ["O", "3c", 0, 0.5, 0.5]], "relaxed_in": "r²SCAN", "starting_structure": "a calculated one from the Materials Project"}, "values": {"bulk_modulus_GPa": 179, "shear_modulus_GPa": 93.9, "young_modulus_GPa": 240, "poisson_ratio": 0.28, "elastically_stable": true, "elastic_constants_GPa": {"C11": 348, "C12": 94.3, "C44": 76.6}, "density_g_per_cm3": 10.2, "hydrostatic_bulk_modulus_GPa": 179, "bulk_modulus_bounds_GPa": [179, 179], "shear_modulus_bounds_GPa": [91.1, 96.7], "universal_anisotropy_index": 0.31, "bulk_over_shear_modulus": 1.9, "young_moduli_along_x_y_z_GPa": [308, 308, 308], "linear_compressibilities_along_x_y_z_per_TPa": [1.86, 1.86, 1.86], "longitudinal_sound_speed_km_per_s": 5.46, "transverse_sound_speed_km_per_s": 3.03, "mean_sound_speed_km_per_s": 3.38, "debye_temperature_K": 416, "minimum_lattice_thermal_conductivity_W_per_m_K": 1.1}, "measured": ["Measured on PbHfO3 (orthorhombic perovskite, Pbam): bulk modulus 142 GPa."], "ground_state": {"method": "r²SCAN", "program": "dft", "energy_above_hull_meV_per_atom": 61, "magnetic_order": "none"}, "notes_on_the_results": {"notes": ["The remaining notes are on the crystal's structure and ground state.", "Another structure of this formula, one from the Materials Project in space group Pbam, lies 42 meV per atom below the crystal."]}, "run_times": {"this_property": ["r²SCAN relaxation in a fixed cell for the elastic constants, 2 runs (5 atoms, 256 k-points, 1 step): 5 s each on 4 vCPUs (AMD EPYC 9R45)."]}}